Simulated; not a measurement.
{"series": "A molecule breaks one of a surface atom's bonds (the etchant: HCl; the proton's relay: none; the surface: Si₀.₅Ge₀.₅(100)-(2×1), with one Cl on each dimer atom; the site: 5; the atom's end groups: Cl; the atom's bonds to the solid: 3; the kind of bond: one to the solid)", "what_changes": "the bond", "about": "These values are gathered from the members' own records, and the series may have further members that aren't given here. A pair of members is compared in the methods that have both. The methods disagree on it if two put it in opposite orders, each by more than any stated margin, and it's otherwise too close to tell if one is within that margin. Signs are counted likewise. A percentage is null where the mean size is within the margin. Agreement between methods doesn't show that they're right.", "quantities": [{"quantity": "the barrier from the lowest earlier minimum on the surface to the saddle, in eV", "methods_and_checks": ["Plane-wave PAW DFT on slabs in VASP 6.6.1, with no zero-point terms. A learned potential proposed the structures, r²SCAN+rVV10 converged them, and any other method is a single point on those. Where 17 saddles from the same search were set against experiments, mostly for small molecules on silicon and metals, r²SCAN+rVV10's energy from the gas was off by 0.38 eV on average (70% of their mean size), and too low in 16. Against seven measured activation energies of eliminations from silanes, halodisilanes and germanes in the gas, r²SCAN+rVV10 with zero-point terms was off by 0.18 eV on average (8%), and missed our mark on the changes between like reactions (0.28 eV off, or about 100% of their mean size). On those molecules ωB97M-V (7%) and CCSD(T) (5%) met our marks. The highest step of one atom's removal didn't predict the measured activation energies of eight whole etches of Si and SiO₂, and missed our mark. Three of those, all by halogens or their atoms, had a stage for which no path to a stable product was found, and the other five were off by 0.8 eV on average (about 80%). These checks, and any counts of repeated searches, are from calculations in our DFT code, another code. The quickest 26 of 28 steps that were searched afresh in both codes had the same sort of outcome, though in one a search found only a part of the path. Their r²SCAN+rVV10 barriers and other energies differed by a mean 0.018 eV (under 2%), and by at most 0.05 eV but for two reaction energies (0.13 and 0.28 eV), whose searches probably found different products. The other 2 weren't compared. RPBE has no dispersion term, so can put a state that dispersion binds, as it does a large adsorbed molecule, far too high. The methods' agreement is therefore also counted without it."], "members": [{"member": "to *Ge (a back bond)", "note": "Its own record lists a doubt. ", "r²SCAN+rVV10": 1.57, "HSE06-D3(BJ)": 1.65, "rev-vdW-DF2": 1.4, "RPBE": 2.09}, {"member": "to *Si (a back bond)", "note": "Its own record lists a doubt. ", "r²SCAN+rVV10": 1.57, "HSE06-D3(BJ)": 1.65, "rev-vdW-DF2": 1.39, "RPBE": 2.07}, {"member": "to *SiCl (a dimer bond)", "note": "Its own record lists a doubt. ", "r²SCAN+rVV10": 1.63, "HSE06-D3(BJ)": 1.81, "rev-vdW-DF2": 1.49, "RPBE": 2.21}], "agreement": {"margin": 0.03, "all methods but RPBE": {"on_each_member's_sign": {"agree": 3, "disagree": 0}, "on_each_pair's_order": {"agree": 2, "disagree": 0, "too_close_to_tell": 1}}, "all methods": {"on_each_member's_sign": {"agree": 3, "disagree": 0}, "on_each_pair's_order": {"agree": 2, "disagree": 0, "too_close_to_tell": 1}}, "HSE06-D3(BJ) against r²SCAN+rVV10": {"on_each_member's_sign": {"agree": 3, "disagree": 0}, "on_each_pair's_order": {"agree": 2, "disagree": 0, "too_close_to_tell": 1}, "mean_difference": 0.113, "mean_absolute_difference_as_percent_of_the_mean_size": 7.1, "mean_absolute_difference_in_changes_between_members_as_percent_of_their_mean_size": 166.7}, "rev-vdW-DF2 against r²SCAN+rVV10": {"on_each_member's_sign": {"agree": 3, "disagree": 0}, "on_each_pair's_order": {"agree": 2, "disagree": 0, "too_close_to_tell": 1}, "mean_difference": -0.163, "mean_absolute_difference_as_percent_of_the_mean_size": 10.3, "mean_absolute_difference_in_changes_between_members_as_percent_of_their_mean_size": 66.7}, "RPBE against r²SCAN+rVV10": {"on_each_member's_sign": {"agree": 3, "disagree": 0}, "on_each_pair's_order": {"agree": 2, "disagree": 0, "too_close_to_tell": 1}, "mean_difference": 0.533, "mean_absolute_difference_as_percent_of_the_mean_size": 33.5, "mean_absolute_difference_in_changes_between_members_as_percent_of_their_mean_size": 133.3}}}, {"quantity": "the largest rise on the whole way from the reactants to the products, any desorption included, in eV", "methods_and_checks": ["Plane-wave PAW DFT on slabs in VASP 6.6.1, with no zero-point terms. A learned potential proposed the structures, r²SCAN+rVV10 converged them, and any other method is a single point on those. Where 17 saddles from the same search were set against experiments, mostly for small molecules on silicon and metals, r²SCAN+rVV10's energy from the gas was off by 0.38 eV on average (70% of their mean size), and too low in 16. Against seven measured activation energies of eliminations from silanes, halodisilanes and germanes in the gas, r²SCAN+rVV10 with zero-point terms was off by 0.18 eV on average (8%), and missed our mark on the changes between like reactions (0.28 eV off, or about 100% of their mean size). On those molecules ωB97M-V (7%) and CCSD(T) (5%) met our marks. The highest step of one atom's removal didn't predict the measured activation energies of eight whole etches of Si and SiO₂, and missed our mark. Three of those, all by halogens or their atoms, had a stage for which no path to a stable product was found, and the other five were off by 0.8 eV on average (about 80%). These checks, and any counts of repeated searches, are from calculations in our DFT code, another code. The quickest 26 of 28 steps that were searched afresh in both codes had the same sort of outcome, though in one a search found only a part of the path. Their r²SCAN+rVV10 barriers and other energies differed by a mean 0.018 eV (under 2%), and by at most 0.05 eV but for two reaction energies (0.13 and 0.28 eV), whose searches probably found different products. The other 2 weren't compared. RPBE has no dispersion term, so can put a state that dispersion binds, as it does a large adsorbed molecule, far too high. The methods' agreement is therefore also counted without it."], "members": [{"member": "to *Ge (a back bond)", "note": "Its own record lists a doubt. ", "r²SCAN+rVV10": 1.57, "HSE06-D3(BJ)": 1.65, "rev-vdW-DF2": 1.4, "RPBE": 2.16}, {"member": "to *Si (a back bond)", "note": "Its own record lists a doubt. ", "r²SCAN+rVV10": 1.57, "HSE06-D3(BJ)": 1.65, "rev-vdW-DF2": 1.39, "RPBE": 2.15}, {"member": "to *SiCl (a dimer bond)", "note": "Its own record lists a doubt. ", "r²SCAN+rVV10": 1.63, "HSE06-D3(BJ)": 1.81, "rev-vdW-DF2": 1.49, "RPBE": 2.25}], "agreement": {"margin": 0.03, "all methods but RPBE": {"on_each_member's_sign": {"agree": 3, "disagree": 0}, "on_each_pair's_order": {"agree": 2, "disagree": 0, "too_close_to_tell": 1}}, "all methods": {"on_each_member's_sign": {"agree": 3, "disagree": 0}, "on_each_pair's_order": {"agree": 2, "disagree": 0, "too_close_to_tell": 1}}, "HSE06-D3(BJ) against r²SCAN+rVV10": {"on_each_member's_sign": {"agree": 3, "disagree": 0}, "on_each_pair's_order": {"agree": 2, "disagree": 0, "too_close_to_tell": 1}, "mean_difference": 0.113, "mean_absolute_difference_as_percent_of_the_mean_size": 7.1, "mean_absolute_difference_in_changes_between_members_as_percent_of_their_mean_size": 166.7}, "rev-vdW-DF2 against r²SCAN+rVV10": {"on_each_member's_sign": {"agree": 3, "disagree": 0}, "on_each_pair's_order": {"agree": 2, "disagree": 0, "too_close_to_tell": 1}, "mean_difference": -0.163, "mean_absolute_difference_as_percent_of_the_mean_size": 10.3, "mean_absolute_difference_in_changes_between_members_as_percent_of_their_mean_size": 66.7}, "RPBE against r²SCAN+rVV10": {"on_each_member's_sign": {"agree": 3, "disagree": 0}, "on_each_pair's_order": {"agree": 2, "disagree": 0, "too_close_to_tell": 1}, "mean_difference": 0.597, "mean_absolute_difference_as_percent_of_the_mean_size": 37.5, "mean_absolute_difference_in_changes_between_members_as_percent_of_their_mean_size": 66.7}}}, {"quantity": "the saddle's energy from the gas, in eV", "methods_and_checks": ["Plane-wave PAW DFT on slabs in VASP 6.6.1, with no zero-point terms. A learned potential proposed the structures, r²SCAN+rVV10 converged them, and any other method is a single point on those. Where 17 saddles from the same search were set against experiments, mostly for small molecules on silicon and metals, r²SCAN+rVV10's energy from the gas was off by 0.38 eV on average (70% of their mean size), and too low in 16. Against seven measured activation energies of eliminations from silanes, halodisilanes and germanes in the gas, r²SCAN+rVV10 with zero-point terms was off by 0.18 eV on average (8%), and missed our mark on the changes between like reactions (0.28 eV off, or about 100% of their mean size). On those molecules ωB97M-V (7%) and CCSD(T) (5%) met our marks. The highest step of one atom's removal didn't predict the measured activation energies of eight whole etches of Si and SiO₂, and missed our mark. Three of those, all by halogens or their atoms, had a stage for which no path to a stable product was found, and the other five were off by 0.8 eV on average (about 80%). These checks, and any counts of repeated searches, are from calculations in our DFT code, another code. The quickest 26 of 28 steps that were searched afresh in both codes had the same sort of outcome, though in one a search found only a part of the path. Their r²SCAN+rVV10 barriers and other energies differed by a mean 0.018 eV (under 2%), and by at most 0.05 eV but for two reaction energies (0.13 and 0.28 eV), whose searches probably found different products. The other 2 weren't compared. RPBE has no dispersion term, so can put a state that dispersion binds, as it does a large adsorbed molecule, far too high. The methods' agreement is therefore also counted without it."], "members": [{"member": "to *Ge (a back bond)", "note": "Its own record lists a doubt. ", "r²SCAN+rVV10": 1.4, "HSE06-D3(BJ)": 1.48, "rev-vdW-DF2": 1.25, "RPBE": 2.16}, {"member": "to *Si (a back bond)", "note": "Its own record lists a doubt. ", "r²SCAN+rVV10": 1.4, "HSE06-D3(BJ)": 1.49, "rev-vdW-DF2": 1.24, "RPBE": 2.15}, {"member": "to *SiCl (a dimer bond)", "note": "Its own record lists a doubt. ", "r²SCAN+rVV10": 1.47, "HSE06-D3(BJ)": 1.63, "rev-vdW-DF2": 1.33, "RPBE": 2.25}], "agreement": {"margin": 0.03, "all methods but RPBE": {"on_each_member's_sign": {"agree": 3, "disagree": 0}, "on_each_pair's_order": {"agree": 2, "disagree": 0, "too_close_to_tell": 1}}, "all methods": {"on_each_member's_sign": {"agree": 3, "disagree": 0}, "on_each_pair's_order": {"agree": 2, "disagree": 0, "too_close_to_tell": 1}}, "HSE06-D3(BJ) against r²SCAN+rVV10": {"on_each_member's_sign": {"agree": 3, "disagree": 0}, "on_each_pair's_order": {"agree": 2, "disagree": 0, "too_close_to_tell": 1}, "mean_difference": 0.11, "mean_absolute_difference_as_percent_of_the_mean_size": 7.7, "mean_absolute_difference_in_changes_between_members_as_percent_of_their_mean_size": 114.3}, "rev-vdW-DF2 against r²SCAN+rVV10": {"on_each_member's_sign": {"agree": 3, "disagree": 0}, "on_each_pair's_order": {"agree": 2, "disagree": 0, "too_close_to_tell": 1}, "mean_difference": -0.15, "mean_absolute_difference_as_percent_of_the_mean_size": 10.5, "mean_absolute_difference_in_changes_between_members_as_percent_of_their_mean_size": 28.6}, "RPBE against r²SCAN+rVV10": {"on_each_member's_sign": {"agree": 3, "disagree": 0}, "on_each_pair's_order": {"agree": 2, "disagree": 0, "too_close_to_tell": 1}, "mean_difference": 0.763, "mean_absolute_difference_as_percent_of_the_mean_size": 53.6, "mean_absolute_difference_in_changes_between_members_as_percent_of_their_mean_size": 42.9}}}, {"quantity": "the adsorption energy, in eV", "methods_and_checks": ["Plane-wave PAW DFT on slabs in VASP 6.6.1, with no zero-point terms. A learned potential proposed the structures, r²SCAN+rVV10 converged them, and any other method is a single point on those. Where 17 saddles from the same search were set against experiments, mostly for small molecules on silicon and metals, r²SCAN+rVV10's energy from the gas was off by 0.38 eV on average (70% of their mean size), and too low in 16. Against seven measured activation energies of eliminations from silanes, halodisilanes and germanes in the gas, r²SCAN+rVV10 with zero-point terms was off by 0.18 eV on average (8%), and missed our mark on the changes between like reactions (0.28 eV off, or about 100% of their mean size). On those molecules ωB97M-V (7%) and CCSD(T) (5%) met our marks. The highest step of one atom's removal didn't predict the measured activation energies of eight whole etches of Si and SiO₂, and missed our mark. Three of those, all by halogens or their atoms, had a stage for which no path to a stable product was found, and the other five were off by 0.8 eV on average (about 80%). These checks, and any counts of repeated searches, are from calculations in our DFT code, another code. The quickest 26 of 28 steps that were searched afresh in both codes had the same sort of outcome, though in one a search found only a part of the path. Their r²SCAN+rVV10 barriers and other energies differed by a mean 0.018 eV (under 2%), and by at most 0.05 eV but for two reaction energies (0.13 and 0.28 eV), whose searches probably found different products. The other 2 weren't compared. RPBE has no dispersion term, so can put a state that dispersion binds, as it does a large adsorbed molecule, far too high. The methods' agreement is therefore also counted without it."], "members": [{"member": "to *Ge (a back bond)", "note": "Its own record lists a doubt.", "r²SCAN+rVV10": -0.17, "HSE06-D3(BJ)": -0.17, "rev-vdW-DF2": -0.15, "RPBE": 0.07}, {"member": "to *Si (a back bond)", "note": "Its own record lists a doubt.", "r²SCAN+rVV10": -0.17, "HSE06-D3(BJ)": -0.17, "rev-vdW-DF2": -0.15, "RPBE": 0.07}, {"member": "to *SiCl (a dimer bond)", "note": "Its own record lists a doubt.", "r²SCAN+rVV10": -0.17, "HSE06-D3(BJ)": -0.18, "rev-vdW-DF2": -0.16, "RPBE": 0.04}], "agreement": {"margin": 0.03, "all methods but RPBE": {"on_each_member's_sign": {"agree": 3, "disagree": 0}, "on_each_pair's_order": {"agree": 0, "disagree": 0, "too_close_to_tell": 3}}, "all methods": {"on_each_member's_sign": {"agree": 0, "disagree": 3}, "on_each_pair's_order": {"agree": 0, "disagree": 0, "too_close_to_tell": 3}}, "HSE06-D3(BJ) against r²SCAN+rVV10": {"on_each_member's_sign": {"agree": 3, "disagree": 0}, "on_each_pair's_order": {"agree": 0, "disagree": 0, "too_close_to_tell": 3}, "mean_difference": -0.00333, "mean_absolute_difference_as_percent_of_the_mean_size": 2.0, "mean_absolute_difference_in_changes_between_members_as_percent_of_their_mean_size": null}, "rev-vdW-DF2 against r²SCAN+rVV10": {"on_each_member's_sign": {"agree": 3, "disagree": 0}, "on_each_pair's_order": {"agree": 0, "disagree": 0, "too_close_to_tell": 3}, "mean_difference": 0.0167, "mean_absolute_difference_as_percent_of_the_mean_size": 9.8, "mean_absolute_difference_in_changes_between_members_as_percent_of_their_mean_size": null}, "RPBE against r²SCAN+rVV10": {"on_each_member's_sign": {"agree": 0, "disagree": 3}, "on_each_pair's_order": {"agree": 0, "disagree": 0, "too_close_to_tell": 3}, "mean_difference": 0.23, "mean_absolute_difference_as_percent_of_the_mean_size": 135.3, "mean_absolute_difference_in_changes_between_members_as_percent_of_their_mean_size": null}}}, {"quantity": "the reaction energy, in eV", "methods_and_checks": ["Plane-wave PAW DFT on slabs in VASP 6.6.1, with no zero-point terms. A learned potential proposed the structures, r²SCAN+rVV10 converged them, and any other method is a single point on those. Where 17 saddles from the same search were set against experiments, mostly for small molecules on silicon and metals, r²SCAN+rVV10's energy from the gas was off by 0.38 eV on average (70% of their mean size), and too low in 16. Against seven measured activation energies of eliminations from silanes, halodisilanes and germanes in the gas, r²SCAN+rVV10 with zero-point terms was off by 0.18 eV on average (8%), and missed our mark on the changes between like reactions (0.28 eV off, or about 100% of their mean size). On those molecules ωB97M-V (7%) and CCSD(T) (5%) met our marks. The highest step of one atom's removal didn't predict the measured activation energies of eight whole etches of Si and SiO₂, and missed our mark. Three of those, all by halogens or their atoms, had a stage for which no path to a stable product was found, and the other five were off by 0.8 eV on average (about 80%). These checks, and any counts of repeated searches, are from calculations in our DFT code, another code. The quickest 26 of 28 steps that were searched afresh in both codes had the same sort of outcome, though in one a search found only a part of the path. Their r²SCAN+rVV10 barriers and other energies differed by a mean 0.018 eV (under 2%), and by at most 0.05 eV but for two reaction energies (0.13 and 0.28 eV), whose searches probably found different products. The other 2 weren't compared. RPBE has no dispersion term, so can put a state that dispersion binds, as it does a large adsorbed molecule, far too high. The methods' agreement is therefore also counted without it."], "members": [{"member": "to *Ge (a back bond)", "note": "Its own record lists a doubt.", "r²SCAN+rVV10": 0.55, "HSE06-D3(BJ)": 0.64, "rev-vdW-DF2": 0.54, "RPBE": 1.34}, {"member": "to *Si (a back bond)", "note": "Its own record lists a doubt.", "r²SCAN+rVV10": 0.25, "HSE06-D3(BJ)": 0.35, "rev-vdW-DF2": 0.22, "RPBE": 1.02}, {"member": "to *SiCl (a dimer bond)", "note": "Its own record lists a doubt. It's to the lowest product found. The path's own is +0.08 eV in r²SCAN+rVV10. ", "r²SCAN+rVV10": -0.16, "HSE06-D3(BJ)": -0.13, "rev-vdW-DF2": -0.11, "RPBE": 0.88}], "agreement": {"margin": 0.03, "all methods but RPBE": {"on_each_member's_sign": {"agree": 3, "disagree": 0}, "on_each_pair's_order": {"agree": 3, "disagree": 0}}, "all methods": {"on_each_member's_sign": {"agree": 2, "disagree": 1}, "on_each_pair's_order": {"agree": 3, "disagree": 0}}, "HSE06-D3(BJ) against r²SCAN+rVV10": {"on_each_member's_sign": {"agree": 3, "disagree": 0}, "on_each_pair's_order": {"agree": 3, "disagree": 0}, "mean_difference": 0.0733, "mean_absolute_difference_as_percent_of_the_mean_size": 22.9, "mean_absolute_difference_in_changes_between_members_as_percent_of_their_mean_size": 9.9}, "rev-vdW-DF2 against r²SCAN+rVV10": {"on_each_member's_sign": {"agree": 3, "disagree": 0}, "on_each_pair's_order": {"agree": 3, "disagree": 0}, "mean_difference": 0.00333, "mean_absolute_difference_as_percent_of_the_mean_size": 9.4, "mean_absolute_difference_in_changes_between_members_as_percent_of_their_mean_size": 11.3}, "RPBE against r²SCAN+rVV10": {"on_each_member's_sign": {"agree": 2, "disagree": 1}, "on_each_pair's_order": {"agree": 3, "disagree": 0}, "mean_difference": 0.867, "mean_absolute_difference_as_percent_of_the_mean_size": 270.8, "mean_absolute_difference_in_changes_between_members_as_percent_of_their_mean_size": 38.0}}}]}